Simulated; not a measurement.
{"material": "amorphous SiO₂/largely crystalline HfO₂ with an oxide layer of 50% Mg and 50% Po, at 10.9×10¹⁴ cations/cm²", "family": "thinner and thicker dipole layers between amorphous silica and largely crystalline hafnia", "design": {"dopant": "Mg", "codopant": "Po", "share": 50, "cations": 12}, "added_cations_1e14_per_cm2": {"Mg": 5.44, "Po": 5.44}, "method": "Learned potentials made this structure. NEP89 quenched the two films, and PET-MAD relaxed them, and then, with every mass set to 25 u, melted the middle of the stack at 5000 K, held it at 3200 K for 4.5 ps, cooled it to 1400 K in 9 ps and then to 100 K, and relaxed it. r²SCAN at 500 eV (PAW, Γ point, dipole correction) then relaxed it for up to 12 steps, towards 0.12 eV/Å. Atoms tagged 0 stayed where the potentials put them, and those tagged 2 moved as one body. The undoped stacks' and crystalline oxides' values were calculated beforehand in the DFT code, with the same PAW files. A threshold shift is the vacuum step of a blank, which is the same stack with a layer of HfO₂, less this stack's. The blank's layer has as many cations as this one. What HSE06 adds to the blank is taken from a blank with eight. No cell was tested for whether bonds still join the silica to the hafnia.", "check_against_measurements": "At this dose the method failed its check. With La, Al and Y, mean shifts from the blank were 0.37 V off, where predicting no shift gives 0.29, though the three came out in the measured order. From the stack with no layer, which wasn't the check's zero, they were 0.20 V off. The measured values were interpolated or scaled from other doses, and the other elements and quantities are unchecked at this one. Measured with Mg alone, in other stacks: −0.2 V (Ritzenthaler et al., ICICDT 2015) and −0.5 V (Sato et al., VLSI Symposium 2008), both at unknown doses. No measured shift was compared for Po.", "limits": "There is no silicon channel, gate metal or fixed charge, and the layer was put at the interface by hand. The potentials have no explicit long-range electrostatics. PET-MAD's energies favour large dipoles more than r²SCAN's do, so it probably exaggerates differences between layers. The slab's free faces can set its gap. The melt's height is fixed by an assumed volume for each oxide, which the added thickness mostly repeats.", "note": "This is one small glass. Its step scatters from glass to glass by 0.6 to 1.2 V, depending on the layer, so only the mean of many is a prediction. A state's shares are as the DFT code divides it among the atoms, and another division would give other shares.", "zero_of_the_shifts": "The blank only adds HfO₂ to HfO₂, which should shift nothing, yet its vacuum step lies 0.41 ± 0.05 V from that of the stack with no layer, for an unknown cause. So the zero of these shifts is unsure by about that much, and those from the blank were mostly more negative than the measured ones.", "threshold_shift_of_all_cells_V": {"mean": -0.661, "standard_error": 0.072, "cells": 127, "mean_from_the_stack_with_no_layer": -0.252}, "r2SCAN": {"vacuum_step_hafnia_less_silica_eV": -0.385, "slab_gap_eV": 3.207, "highest_filled_state_shares": {"Si": 0.0, "O": 0.94, "Hf": 0.05, "Mg": 0.0, "Po": 0.0}, "lowest_empty_state_shares": {"Si": 0.02, "O": 0.5, "Hf": 0.01, "Mg": 0.0, "Po": 0.47}, "threshold_shift_V": -1.068, "largest_force_left_eV_per_angstrom": 0.553, "dopants": {"Mg": {"effective_coordination_number": 3.9, "oxygen_bond_angstrom": 2.015, "share_of_its_oxygens_on_Si": 0.37, "share_of_its_oxygens_on_Hf": 0.53}, "Po": {"effective_coordination_number": 3.6, "oxygen_bond_angstrom": 2.083, "share_of_its_oxygens_on_Si": 0.5, "share_of_its_oxygens_on_Hf": 0.3}}, "Si_O_Si_bridges": 39, "oxygens_on_one_Si": 18, "O_O_bonds": 0}, "structure_from_the_learned_potentials": {"cell_angstrom": [10.5, 10.5, 30.0], "elements": "Si O Si O O O O O O Si O O Si O O O Si O O O Si O O O Si O O O O O Si O Si Si Si Si Si Si O O O O O Si Si O O O Si O O Si O Si Si O O Si O Si O O O O Si O O O O O Si O O O O Hf O O O O Hf O O Hf O Hf Hf O O O O O Hf O Hf O Hf O Hf Hf Hf O Hf O Hf O Hf O Hf O O Hf O O Hf O Hf O O O O O O Hf Hf Hf Hf O O O O Hf O O O O O O O O O Hf O O Mg Po O O O O Po O Mg O Po Po O Po O O Mg O Mg O O O O Mg Mg O O O Po O", "tags": "110101100111101110000000111110101111000111001001001010011001101110010001122221121222121211112112111212122211222112112211121112211222222211112212111111111111111111111111111111", "positions_angstrom": [[6.05, 9.329, 17.78], [7.621, 9.152, 17.501], [9.562, 9.841, 6.499], [4.737, 4.72, 16.854], [8.583, 8.67, 5.891], [9.909, 3.728, 11.509], [1.002, 1.483, 11.643], [3.155, 3.699, 8.054], [9.185, 4.072, 5.794], [2.915, 6.64, 10.908], [3.399, 8.049, 10.213], [1.455, 7.839, 13.951], [7.982, 8.026, 9.633], [2.905, 9.26, 7.787], [1.251, 6.588, 10.957], [2.813, 0.113, 10.086], [2.558, 9.192, 9.364], [1.441, 1.63, 7.49], [7.373, 2.01, 5.974], [2.531, 6.176, 7.504], [7.741, 3.559, 6.425], [5.068, 5.57, 7.784], [2.299, 7.861, 5.563], [6.284, 1.317, 8.245], [2.398, 0.666, 11.558], [1.338, 3.12, 9.784], [9.428, 7.276, 9.711], [4.91, 3.533, 13.646], [8.486, 0.441, 12.399], [8.574, 0.166, 7.516], [7.735, 0.311, 10.976], [7.752, 3.458, 8.081], [0.826, 9.059, 13.136], [6.919, 2.514, 9.19], [5.566, 1.831, 17.935], [9.213, 0.661, 13.814], [7.122, 0.737, 6.989], [2.515, 6.272, 5.886], [0.587, 4.054, 7.509], [6.16, 0.025, 11.246], [7.96, 1.701, 10.175], [3.47, 5.486, 9.915], [2.121, 0.061, 5.586], [1.067, 1.28, 5.921], [7.327, 6.809, 12.268], [4.037, 5.784, 5.409], [10.129, 0.573, 5.586], [1.015, 8.802, 9.566], [3.575, 5.255, 8.338], [0.416, 9.106, 7.011], [5.84, 3.269, 10.116], [7.108, 8.424, 6.59], [7.03, 7.208, 10.685], [5.492, 5.781, 6.223], [1.964, 9.177, 6.46], [8.281, 9.534, 10.135], [0.163, 4.728, 14.174], [1.657, 3.068, 8.226], [7.347, 8.009, 8.149], [0.891, 3.091, 11.332], [7.1, 8.258, 13.027], [6.373, 9.893, 6.43], [3.342, 6.244, 12.379], [1.97, 3.902, 12.247], [0.21, 7.795, 10.523], [0.985, 2.749, 5.212], [1.237, 5.369, 5.338], [10.384, 8.57, 11.904], [6.233, 7.219, 5.957], [6.572, 4.59, 5.897], [0.334, 4.105, 5.909], [9.894, 2.156, 13.805], [4.058, 2.311, 18.093], [2.417, 8.147, 22.968], [0.654, 3.214, 24.783], [4.166, 7.033, 23.255], [5.911, 5.627, 22.769], [0.627, 6.499, 21.205], [3.11, 4.198, 20.113], [7.67, 0.407, 24.72], [0.924, 0.965, 17.874], [4.162, 3.218, 24.781], [0.66, 0.405, 24.726], [4.159, 1.782, 23.256], [2.278, 0.472, 19.449], [0.666, 7.031, 23.261], [1.078, 7.563, 17.887], [7.658, 3.216, 24.779], [1.954, 4.103, 16.193], [7.503, 9.524, 20.367], [7.326, 1.758, 21.106], [7.981, 4.244, 20.897], [9.408, 4.366, 24.356], [5.219, 9.622, 16.396], [5.973, 6.921, 20.056], [2.404, 0.37, 22.771], [9.294, 5.905, 20.492], [9.527, 1.124, 18.795], [6.213, 3.518, 20.795], [2.408, 4.365, 24.356], [2.325, 9.529, 20.826], [5.91, 2.898, 22.961], [9.38, 9.628, 19.61], [4.158, 5.657, 24.722], [0.656, 1.78, 23.254], [4.172, 8.466, 24.783], [2.446, 2.332, 20.36], [0.31, 9.635, 20.897], [5.911, 4.367, 24.35], [7.665, 8.466, 24.781], [5.916, 8.15, 22.96], [5.949, 0.138, 20.746], [7.615, 6.942, 21.162], [9.409, 5.626, 22.775], [2.444, 6.06, 20.499], [4.19, 6.834, 21.133], [9.419, 9.618, 24.352], [9.419, 8.148, 22.968], [1.588, 2.78, 18.569], [10.442, 2.317, 16.48], [9.978, 4.494, 19.329], [0.67, 8.463, 24.788], [0.667, 2.19, 21.168], [3.077, 4.132, 17.857], [6.699, 4.719, 17.571], [7.661, 1.782, 23.25], [5.918, 9.615, 24.351], [2.06, 0.885, 16.144], [2.209, 7.965, 19.652], [5.913, 0.374, 22.769], [7.657, 5.659, 24.728], [7.666, 7.033, 23.256], [4.162, 0.407, 24.725], [2.407, 2.894, 22.971], [9.414, 0.373, 22.765], [2.402, 5.622, 22.773], [0.333, 9.5, 17.899], [2.045, 5.784, 18.469], [4.441, 1.936, 21.095], [6.487, 2.854, 18.821], [0.66, 5.655, 24.733], [2.417, 9.616, 24.357], [5.56, 5.044, 19.574], [9.408, 2.9, 22.963], [9.403, 2.736, 20.241], [4.266, 3.533, 11.728], [10.438, 10.099, 14.006], [10.237, 6.498, 16.905], [2.167, 9.884, 12.552], [6.194, 5.757, 12.767], [5.274, 9.056, 12.418], [8.348, 3.849, 16.99], [8.431, 1.918, 16.697], [3.637, 1.584, 12.04], [1.355, 2.526, 15.01], [5.086, 5.544, 14.619], [6.329, 1.794, 16.531], [3.378, 9.116, 15.316], [7.42, 6.299, 18.499], [4.323, 9.585, 21.008], [10.201, 4.511, 17.35], [6.837, 5.586, 15.582], [8.6, 7.432, 17.475], [8.218, 0.645, 15.071], [4.586, 7.789, 14.354], [5.372, 8.19, 18.661], [2.684, 7.889, 16.708], [1.472, 5.935, 13.185], [6.315, 0.366, 15.219], [8.797, 6.168, 12.493], [9.666, 7.616, 19.229], [5.064, 10.402, 13.848], [8.973, 4.189, 13.281], [5.748, 0.307, 18.61]]}, "structure_after_r2SCAN": {"cell_angstrom": [10.5, 10.5, 30.0], "elements": "Si O Si O O O O O O Si O O Si O O O Si O O O Si O O O Si O O O O O Si O Si Si Si Si Si Si O O O O O Si Si O O O Si O O Si O Si Si O O Si O Si O O O O Si O O O O O Si O O O O Hf O O O O Hf O O Hf O Hf Hf O O O O O Hf O Hf O Hf O Hf Hf Hf O Hf O Hf O Hf O Hf O O Hf O O Hf O Hf O O O O O O Hf Hf Hf Hf O O O O Hf O O O O O O O O O Hf O O Mg Po O O O O Po O Mg O Po Po O Po O O Mg O Mg O O O O Mg Mg O O O Po O", "tags": "110101100111101110000000111110101111000111001001001010011001101110010001122221121222121211112112111212122211222112112211121112211222222211112212111111111111111111111111111111", "positions_angstrom": [[6.312, 9.177, 17.781], [7.815, 9.01, 17.26], [9.562, 9.841, 6.499], [5.008, 4.634, 16.884], [8.583, 8.67, 5.891], [10.036, 3.816, 11.592], [1.161, 1.586, 11.733], [3.155, 3.699, 8.054], [9.185, 4.072, 5.794], [2.953, 6.726, 10.874], [3.425, 8.135, 10.18], [1.64, 7.989, 13.975], [7.988, 8.069, 9.637], [2.905, 9.26, 7.787], [1.299, 6.688, 10.922], [2.873, 0.231, 10.02], [2.578, 9.284, 9.362], [1.441, 1.63, 7.49], [7.373, 2.01, 5.974], [2.531, 6.176, 7.504], [7.741, 3.559, 6.425], [5.068, 5.57, 7.784], [2.299, 7.861, 5.563], [6.284, 1.317, 8.245], [2.552, 0.781, 11.519], [1.346, 3.119, 9.782], [9.46, 7.371, 9.756], [4.945, 3.598, 13.717], [8.789, 0.537, 12.278], [8.574, 0.166, 7.516], [7.818, 0.38, 10.991], [7.752, 3.458, 8.081], [1.041, 9.188, 13.115], [6.907, 2.531, 9.183], [5.962, 1.683, 17.979], [9.423, 0.781, 13.728], [7.122, 0.737, 6.989], [2.515, 6.272, 5.886], [0.587, 4.054, 7.509], [6.282, 0.121, 11.422], [7.973, 1.756, 10.155], [3.486, 5.536, 9.907], [2.121, 0.061, 5.586], [1.067, 1.28, 5.921], [7.356, 6.857, 12.27], [4.037, 5.784, 5.409], [10.129, 0.573, 5.586], [1.026, 8.937, 9.591], [3.575, 5.255, 8.338], [0.416, 9.106, 7.011], [5.823, 3.294, 10.09], [7.108, 8.424, 6.59], [7.036, 7.258, 10.688], [5.492, 5.781, 6.223], [1.964, 9.177, 6.46], [8.263, 9.587, 10.112], [0.334, 4.992, 14.171], [1.657, 3.068, 8.226], [7.347, 8.009, 8.149], [0.998, 3.183, 11.358], [7.156, 8.309, 13.034], [6.373, 9.893, 6.43], [3.432, 6.376, 12.338], [2.145, 4.003, 12.178], [0.251, 7.902, 10.549], [0.985, 2.749, 5.212], [1.237, 5.369, 5.338], [10.521, 8.679, 11.953], [6.233, 7.219, 5.957], [6.572, 4.59, 5.897], [0.334, 4.105, 5.909], [9.99, 2.309, 13.947], [4.449, 2.147, 18.123], [2.879, 7.925, 23.005], [1.116, 2.991, 24.82], [4.628, 6.811, 23.292], [6.374, 5.405, 22.806], [1.088, 6.235, 21.23], [3.566, 3.985, 20.1], [8.132, 0.184, 24.757], [1.23, 0.748, 18.077], [4.624, 2.995, 24.819], [1.123, 0.182, 24.763], [4.622, 1.56, 23.294], [2.692, 0.249, 19.55], [1.128, 6.808, 23.299], [1.436, 7.335, 18.006], [8.12, 2.994, 24.816], [2.234, 3.8, 16.176], [7.924, 9.257, 20.374], [7.772, 1.569, 21.126], [8.4, 4.036, 21.007], [9.871, 4.144, 24.393], [5.337, 9.523, 16.493], [6.415, 6.806, 20.094], [2.867, 0.148, 22.808], [9.735, 5.664, 20.6], [10.055, 0.834, 19.207], [6.632, 3.362, 20.858], [2.87, 4.143, 24.394], [2.87, 9.279, 20.912], [6.372, 2.676, 22.998], [9.925, 9.389, 19.948], [4.621, 5.435, 24.76], [1.118, 1.558, 23.291], [4.634, 8.243, 24.82], [2.908, 2.122, 20.426], [0.882, 9.263, 21.172], [6.373, 4.145, 24.388], [8.128, 8.244, 24.818], [6.379, 7.928, 22.997], [6.433, -0.046, 20.779], [8.067, 6.719, 21.187], [9.871, 5.404, 22.813], [2.911, 5.838, 20.554], [4.649, 6.62, 21.176], [9.881, 9.396, 24.389], [9.882, 7.926, 23.005], [1.98, 2.554, 18.63], [10.67, 1.98, 16.602], [10.304, 4.254, 19.37], [1.133, 8.241, 24.826], [1.137, 2.0, 21.228], [3.375, 3.912, 17.882], [6.998, 4.622, 17.576], [8.124, 1.56, 23.287], [6.381, 9.393, 24.389], [2.377, 0.663, 16.26], [2.686, 7.73, 19.703], [6.376, 0.151, 22.806], [8.119, 5.436, 24.766], [8.128, 6.811, 23.293], [4.625, 0.184, 24.762], [2.869, 2.672, 23.008], [9.877, 0.151, 22.802], [2.864, 5.4, 22.81], [0.699, 9.277, 18.073], [2.372, 5.542, 18.515], [4.903, 1.73, 21.121], [6.892, 2.725, 18.822], [1.122, 5.433, 24.77], [2.88, 9.394, 24.394], [6.03, 4.904, 19.63], [9.87, 2.678, 23.0], [9.789, 2.501, 20.423], [4.36, 3.674, 11.749], [10.754, 10.334, 13.956], [10.559, 6.369, 16.975], [2.386, 9.956, 12.476], [6.245, 5.786, 12.775], [5.344, 9.132, 12.509], [8.641, 3.796, 16.859], [8.642, 1.916, 16.374], [3.802, 1.7, 11.949], [1.575, 2.196, 15.148], [5.252, 5.504, 14.696], [6.628, 1.639, 16.522], [3.546, 9.031, 15.427], [7.732, 6.218, 18.413], [4.854, 9.339, 21.066], [10.425, 4.422, 17.43], [7.063, 5.442, 15.504], [8.964, 7.408, 17.537], [8.395, 0.545, 14.924], [4.764, 7.763, 14.37], [5.698, 8.04, 18.7], [2.931, 7.659, 16.699], [1.661, 6.09, 13.27], [6.562, 0.11, 15.302], [8.847, 6.278, 12.474], [10.047, 7.409, 19.339], [5.18, 10.426, 13.96], [9.177, 4.393, 13.383], [6.156, 0.162, 18.649]]}, "run_times": ["melt and quench of 2 cells with the learned potential PET-MAD, 64 runs (174 atoms): 2,159 to 5,844 s each on 4 vCPUs (AMD EPYC, Intel Xeon).", "r²SCAN relaxation, 128 runs (174 atoms): 508 to 2,954 s each on 16 vCPUs (AMD EPYC, Intel Xeon).", "HSE06 single point, 4 runs (174 atoms): 959 to 1,443 s each on 16 vCPUs (AMD EPYC)."]}